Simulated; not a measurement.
{"formula": "Bi2O2S", "space_group": "I4/mmm", "property": "Seebeck coefficient against doping and temperature", "of": {"carriers": "electrons"}, "method": {"name": "Boltzmann equation at a constant relaxation time, on r²SCAN's bands with spin–orbit coupling", "program": "The DFT code and BoltzTraP2 26.3.1", "known_error": "In our tests on 18 doped crystals with gaps under 1 eV in r²SCAN, it missed 76 measured coefficients by 24 μV/K in the median, and nine in ten by under 100."}, "notes": ["BoltzTraP2 interpolated the bands from 513 k-points that symmetry leaves distinct, and misses further points near the edges by about 1 meV.", "Each mass is that of one parabolic band with as many electrons and the same conductivity or Seebeck coefficient. Those are of the electrons alone, and count the undoped crystal's own among them.", "The values without an axis are for grains of all orientations side by side.", "While one sign of carrier conducts, the coefficient depends on how the relaxation time changes with energy, and not on its length. The second set of values has scattering in proportion to the density of states, which in doped crystals missed measurements by more, nearly always falling short, and sometimes had the wrong sign.", "Doping only moves the Fermi level in the static crystal's bands, which is crude at 10²¹ per cm³. Phonon drag and polarons are left out, and whether the crystal can be so doped or so heated isn't calculated.", "The remaining notes are on the crystal's structure and ground state.", "Without spin–orbit coupling, the gap in r²SCAN of a compound of Pb, Bi or Po can be far wider than the real one, as it is in PbTe and Bi₂Te₃.", "With spin–orbit coupling a gap in r²SCAN is usually too narrow, so it needn't be nearer the real one than the gap without."], "caution": "Some of these results are doubtful; see the notes after them.", "structure": {"cell": {"a": 3.839, "c": 12.029}, "sites": [["Bi", "4e", 0, 0, 0.356], ["O", "4d", 0, 0.5, 0.25], ["S", "2a", 0, 0, 0]], "relaxed_in": "r²SCAN", "starting_structure": "a calculated one from the Alexandria database"}, "values": {"net_doping_per_cm3": [1e+18, 1e+19, 1e+20, 1e+21], "seebeck_coefficient_microvolt_per_K": {"300 K": [-311, -134, -41, null], "600 K": [-405, -217, -90, null], "900 K": [-376, -281, -139, null]}, "seebeck_coefficient_with_scattering_by_density_of_states_microvolt_per_K": {"300 K": [-259, -94, -4, null], "600 K": [-346, -159, -17, null], "900 K": [-377, -205, -43, null]}, "seebeck_coefficient_by_axis_microvolt_per_K": {"a": {"300 K": [-312, -135, -43, null], "600 K": [-407, -219, -93, null], "900 K": [-370, -285, -142, null]}, "c": {"300 K": [-307, -130, -27, null], "600 K": [-394, -204, -62, null], "900 K": [-415, -258, -110, null]}}, "conductivity_over_relaxation_time_1e18_per_ohm_m_s": {"300 K": [0.12, 1.2, 9.6, null], "600 K": [0.11, 1.1, 9.2, null], "900 K": [0.14, 1.0, 8.7, null]}, "conductivity_over_relaxation_time_by_axis_1e18_per_ohm_m_s": {"a": {"300 K": [0.15, 1.5, 13, null], "600 K": [0.15, 1.4, 12, null], "900 K": [0.18, 1.3, 12, null]}, "c": {"300 K": [0.059, 0.56, 3.7, null], "600 K": [0.053, 0.5, 3.4, null], "900 K": [0.057, 0.43, 3.0, null]}}, "undoped_seebeck_coefficient_microvolt_per_K": {"600 K": -351, "900 K": -210}, "undoped_seebeck_coefficient_with_scattering_by_density_of_states_microvolt_per_K": {"600 K": -698, "900 K": -441}, "undoped_seebeck_coefficient_by_axis_microvolt_per_K": {"a": {"600 K": -306, "900 K": -182}, "c": {"600 K": -661, "900 K": -422}}, "undoped_conductivity_over_relaxation_time_1e18_per_ohm_m_s": {"600 K": 0.0023, "900 K": 0.078}, "undoped_conductivity_over_relaxation_time_by_axis_1e18_per_ohm_m_s": {"a": {"600 K": 0.003, "900 K": 0.1}, "c": {"600 K": 0.00088, "900 K": 0.027}}, "undoped_carriers_of_each_sign_per_cm3": {"600 K": 1.6e+16, "900 K": 5.8e+17}, "fermi_level_above_the_conduction_band_bottom_eV": {"300 K": [-0.03, 0.06, 0.28, null], "600 K": [-0.11, 0.02, 0.26, null], "900 K": [-0.21, -0.03, 0.23, null]}, "conductivity_mass_in_electron_masses": {"300 K": [0.23, 0.24, 0.29, null], "600 K": [0.25, 0.25, 0.31, null], "900 K": [0.27, 0.28, 0.32, null]}, "seebeck_mass_in_electron_masses": {"300 K": [0.24, 0.24, 0.29, null], "600 K": [0.25, 0.26, 0.34, null], "900 K": [0.29, 0.3, 0.39, null]}, "highest_power_factor_over_relaxation_time_1e10_W_per_m_K2_s": {"300 K": 4.0, "600 K": 14, "900 K": 28}, "doping_at_that_power_factor_per_cm3": {"300 K": 4e+20, "600 K": 5e+20, "900 K": 5e+20}, "seebeck_coefficient_at_that_power_factor_microvolt_per_K": {"300 K": -36, "600 K": -66, "900 K": -90}, "with_a_coefficient_of_at_least_100_microvolt_per_K": {"highest_power_factor_over_relaxation_time_1e10_W_per_m_K2_s": {"300 K": 2.2, "600 K": 6.8, "900 K": 26}, "doping_at_that_power_factor_per_cm3": {"300 K": 1e+19, "600 K": 7e+19, "900 K": 4e+20}, "seebeck_coefficient_at_that_power_factor_microvolt_per_K": {"300 K": -132, "600 K": -101, "900 K": -100}}, "gap_of_these_bands_eV": 0.94}, "ground_state": {"method": "r²SCAN", "program": "dft", "energy_above_hull_meV_per_atom": 0, "magnetic_order": "none"}, "notes_on_the_results": {"notes": ["The undoped crystal's own electrons and holes change the coefficient by 10 μV/K or more up to 10¹⁸ per cm³ at 900 K, and the second set's often at heavier doping and lower temperature too. Those values hang on the gap, and on giving electrons and holes the same relaxation time. r²SCAN usually makes a gap too narrow. HSE06 gives these bands a gap of 1.27 eV.", "The bands have a gap of 0.94 eV, against a gap of 1.21 eV without spin–orbit coupling.", "Within 0.3 eV of their bottom, the conduction bands have minima at Γ (one valley).", "The undoped values hang on the gap, and the coefficient above all on the assumption that electrons and holes have the same relaxation time. At 600 K they hold only for a perfect crystal, since a real one's defects can outnumber so few carriers. At 600 K the coefficient can be tens of μV/K off, since the sums count no state over 18 kT from the Fermi level. At 300 K the gap is too wide for the sums to give them.", "A null Seebeck coefficient at one doping is where the Fermi level would lie over 0.5 eV beyond the gap, which wasn't calculated.", "The highest power factor is sought among the dopings of 10¹⁷ to 10²¹ per cm³ that give the coefficient the carriers' own sign, and leave the Fermi level within 0.5 eV of the gap. At 300, 600 and 900 K it is still rising at one of those limits. At 300, 600 and 900 K its coefficient is under 100 μV/K in size, so the carriers' own conduction of heat would leave a poor thermoelectric."]}, "run_times": {"this_property": ["r²SCAN+SOC single point with band energies, 2 runs (5 atoms, 100 k-points): 10 s (bands at 48 k-points) and 13 s (bands at 56 k-points) on 4 vCPUs (AMD EPYC).", "r²SCAN+SOC single point with band energies, 2 runs (5 atoms, 100 k-points): 9 s (bands at 190 k-points) and 15 s (bands at 259 k-points) on 16 vCPUs (AMD EPYC).", "BoltzTraP2, band interpolation and Boltzmann transport (5 atoms, 4 bands, 513 irreducible k-points): 25 s on 4 vCPUs (AMD EPYC).", "BoltzTraP2, band interpolation and search for valleys (5 atoms, 4 bands, 513 irreducible k-points): 23 s on 4 vCPUs (AMD EPYC).", "Together these used 11 vCPU-minutes."]}}